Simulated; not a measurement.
{"formula": "NiGa2MoO6", "space_group": "C2/c", "property": "magnetic ground state among collinear orders", "method": {"name": "r²SCAN+U (U = 2.4 eV on Ni and 2.7 eV on Mo)", "program": "dft", "known_error": "On oxides and halides with a U in our tests, it told rightly whether a magnet has a net moment or is an antiferromagnet in 158 of 184, missed measured ordered moments by 0.3 μB on average, and gave an order to 10 of 11 that really have none. Its competing phases and elements may have used any of our builds. Put on one zero, their energies agreed within 0.13 meV per atom in nine of ten, but about one magnetic run in fifty ended in another state."}, "notes": ["The moments are spins alone, and a site's is that within a sphere whose radius is about 0.4 of its atom's shortest bond. That holds only a third to three quarters of a 4d or 5d ion's spin.", "A label such as O1 counts that element's sites, in the structure's order.", "The gap in r²SCAN+U may be too narrow, but a U on Mo or W can also open a gap in a crystal that is really a metal."], "caution": "Some of these results are doubtful; see the notes after them.", "structure": {"cell": {"a": 9.694, "b": 8.983, "c": 5.239, "beta": 100.25}, "sites": [["Ni", "4e", 0, 0.0857, 0.25], ["Ga", "8f", 0.1931, 0.4062, 0.3062], ["Mo", "4e", 0, 0.7346, 0.25], ["O", "8f", 0.1101, 0.2534, 0.1059], ["O", "8f", 0.1136, 0.0927, 0.6258], ["O", "8f", 0.1353, 0.4196, 0.6254]], "relaxed_in": "r²SCAN+U (U = 2.4 eV on Ni and 2.7 eV on Mo)", "starting_structure": "a calculated one from the Alexandria database"}, "values": {"magnetic_order": "antiferromagnetic", "kind_of_order_is_decided_in_this_method": false, "net_moment_μB_per_formula_unit": 0.0, "site_moments_μB": {"Ni": [1.7, -1.7], "Mo": [1.12, -1.12], "O1": [0.03, -0.03], "O2": [0.06, -0.06, 0.01, -0.01]}, "list_of_orders": [{"order": "spins opposed in none of the Ni–Ni pairs at 3.04 Å, all of the Mo–Ni pairs at 3.08 Å and none at 5.04 Å", "energy_meV_per_magnetic_atom": -4.9}, {"order": "spins opposed in none of the Ni–Ni pairs at 3.04 Å, all of the Mo–Ni pairs at 3.08 Å and half at 5.04 Å", "energy_meV_per_magnetic_atom": -4.8}, {"order": "the ground state's order (spins opposed in half of the Ni–Ni pairs at 3.04 Å, half of the Mo–Ni pairs at 3.08 Å and none at 5.04 Å)", "energy_meV_per_magnetic_atom": -4.5}, {"order": "Mo opposed to Ni (spins opposed in none of the Ni–Ni pairs at 3.04 Å, all of the Mo–Ni pairs at 3.08 Å and all at 5.04 Å)", "energy_meV_per_magnetic_atom": -3.8}, {"order": "spins opposed in all of the Ni–Ni pairs at 3.04 Å, none of the Mo–Ni pairs at 3.08 Å and all at 5.04 Å", "energy_meV_per_magnetic_atom": -2.5}, {"order": "parallel spins", "energy_meV_per_magnetic_atom": 0}]}, "ground_state": {"method": "r²SCAN+U", "program": "dft", "energy_above_hull_meV_per_atom": 62}, "notes_on_the_results": {"notes": ["By their coarse meshes of k-points, the list's energies can be several meV off.", "The magnetic order is undecided, since the lowest states are too close to rank with confidence. One of them has a net moment of 2.0 μB per formula unit, and the values are for another. Spins are opposed in half of the Ni–Ni pairs at 3.04 Å and in half of the Mo–Ni pairs at 3.08 Å.", "This is the lowest state found from 23 collinear starts. The list's distances and energies, per Ni or Mo atom, are from rougher runs with fewer k-points, on the structure relaxed from parallel spins. With the two compared states relaxed and with the full k-points, this state lies 5.5 meV per Ni or Mo atom below parallel spins. The order that is lowest in the list has no final run to set against this one, so the pattern of the opposed spins is in doubt. In rougher runs, whose k-points may differ, another magnetic order lies only 0.7 meV per Ni or Mo atom above the one that is given, and has a gap in r²SCAN+U that is about 0.3 eV narrower. The list leaves out further states, from −4.4 up.", "In its magnetic order, a distortion strains the crystal by up to 0.3% and shifts atoms by up to 0.01 Å, which is averaged out in the structure that is given.", "The electrons with a U may settle in several states, and this is the lowest that a search found in this cell."]}}